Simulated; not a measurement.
{"formula": "NaGdCr2O8", "space_group": "I-4m2", "property": "orbital make-up of the electronic states", "method": {"name": "r²SCAN, with Löwdin's projections of the states", "program": "our DFT code", "known_error": "In our tests on 61 crystals, our DFT code and VASP agreed within 0.05 eV on a centre and 1 point on a share nine times in ten, but another choice of orbitals often changes a share by 10 to 60% of itself, and typically moves a centre by 0.1 eV, or by 0.3 for an early metal's d and 0.7 for a metal's p."}, "notes": ["Our DFT code projects the states on free atoms' orbitals, made orthogonal by Löwdin's method, and our own script averages over energy, so counts and shares are approximate.", "A shell's centre is the mean energy of the middle 80% of its filled states, over all its element's atoms, and its marks are the means around their 10% and 90% points. Its count includes its share of the bonds, so a formally empty shell has one too.", "What a shell has below the lowest energy that is counted, as in the 2s bands of N, O and F, is left out, so its count can be short.", "r²SCAN puts Gd's filled 4f states about 3 eV too high, and its empty ones too low.", "Energies are from the valence-band top, and states are counted down to −12 eV. A shell may have gaps between its marks, so its centre is a mean and needn't be a level. Weight in a distant band can pull a mark far out, and the centre too.", "The shares of the highest filled and the lowest empty state are means over any states that are degenerate with them. Those within 0.3 eV can differ, since a flatter band nearby can outweigh that state.", "The rest of the states lies in shells that aren't named, such as most elements' outer s, or in no orbital, as between the atoms. Most metals' empty p shells aren't projected on, so their neighbours' counts and shares take in part of that weight.", "The d shell of Gd is wide enough to take in part of the neighbours' states, so its weight in the filled states can be too high.", "These states are calculated without spin–orbit coupling, which would split Gd 4f.", "The remaining notes are on the crystal's structure and ground state.", "The gap in r²SCAN is typically 20 to 30% too narrow, by our tests.", "r²SCAN can choose the wrong magnetic order, or give one to a crystal that really has none."], "caution": "The crystal's structure or ground state is in some doubt; see the notes after the results.", "structure": {"cell": {"a": 7.203, "c": 6.23}, "sites": [["Na", "2a", 0, 0, 0], ["Gd", "2c", 0, 0.5, 0.25], ["Cr", "2b", 0, 0, 0.5], ["Cr", "2d", 0, 0.5, 0.75], ["O", "8i", 0.1841, 0, 0.6545], ["O", "8i", 0.3226, 0, 0.0849]], "relaxed_in": "r²SCAN", "starting_structure": "a calculated one, made by putting other elements into a structure from the Materials Project or the Crystallography Open Database and relaxing it with the learned potential PET-OMat"}, "values": {"filled_shells": {"Gd 5d": {"electrons_per_atom": 1.1, "centre_eV": -2.75, "lower_mark_eV": -4.2, "upper_mark_eV": -0.9}, "Gd 4f": {"electrons_per_atom": 7.1, "centre_eV": -2.21, "lower_mark_eV": -2.6, "upper_mark_eV": -1.7}, "Cr 3d": {"electrons_per_atom": 3.9, "centre_eV": -3.65, "lower_mark_eV": -4.3, "upper_mark_eV": -2.7}, "O 2p": {"electrons_per_atom": 4.7, "centre_eV": -2.02, "lower_mark_eV": -4.0, "upper_mark_eV": -0.3}}, "shares_within_0.3_eV_of_the_valence_band_top_percent": {"O 2p": 98, "Gd 4f": 1, "the rest": 1}, "shares_within_0.3_eV_of_the_conduction_band_bottom_percent": {"Cr 3d": 53, "O 2p": 28, "Gd 5d": 14, "the rest": 5}, "shares_of_the_highest_filled_state_percent": {"O 2p": 99}, "shares_of_the_lowest_empty_state_percent": {"Cr 3d": 53, "O 2p": 23, "Gd 5d": 20, "the rest": 4}, "other_spins_edge_below_the_valence_band_top_eV": 0.01, "other_spins_edge_above_the_conduction_band_bottom_eV": 0.08, "top_and_bottom_have_opposite_spins": false}, "ground_state": {"method": "r²SCAN", "program": "our DFT code", "energy_above_hull_meV_per_atom": 0, "magnetic_order": "ferromagnetic", "kind_of_order_is_decided_in_this_method": false}, "notes_on_the_results": {"notes": ["The remaining notes are on the crystal's structure and ground state.", "The magnetic order is undecided, since the lowest states are too close to rank with confidence."]}, "run_times": {"this_property": ["Our DFT code, r²SCAN single point with density of states (12 atoms, 6×6×6 k-mesh, 12×12×12 k-mesh for the density of states, spin-polarised): 41 s on 16 vCPUs (AMD EPYC)."]}}